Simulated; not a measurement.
{"formula": "SrAg2Zn4", "space_group": "I4/mmm", "property": "plasma frequency and Fermi velocity", "method": {"name": "r²SCAN", "program": "The DFT code and BoltzTraP2 26.3.1", "known_error": "In our tests on 28 metals, its plasma frequencies missed the measured ones by 13% in the median and were mostly too high, most of all in the magnets Fe and FeSn, at 1.7 and 2.6 times the measured."}, "notes": ["BoltzTraP2 interpolated the bands from 163 irreducible k-points. The sums over the Fermi surface are at 300 K, without spin–orbit coupling. The plasma frequency is Drude's, unscreened. All electrons are taken to have one mean free path λ, which isn't calculated. Correlations that make electrons heavier are left out."], "structure": {"cell": {"a": 6.859, "c": 5.432}, "sites": [["Sr", "2a", 0, 0, 0], ["Ag", "4d", 0, 0.5, 0.25], ["Zn", "8h", 0.3145, 0.3145, 0]], "relaxed_in": "r²SCAN", "starting_structure": "a calculated one from the Alexandria database"}, "values": {"plasma_frequency_eV": 5.23, "rms_fermi_velocity_1e5_m_per_s": 8.1, "resistivity_times_mean_free_path_1e-16_ohm_m2": 15.2, "lowest_plasma_frequency_eV": 5.2, "highest_plasma_frequency_eV": 5.29, "resistivity_times_mean_free_path_along_best_axis_1e-16_ohm_m2": 15.1, "resistivity_times_mean_free_path_along_worst_axis_1e-16_ohm_m2": 15.3}, "ground_state": {"method": "r²SCAN", "program": "dft", "energy_above_hull_meV_per_atom": 67, "magnetic_order": "none"}, "notes_on_the_results": {"notes": ["The plasma frequency is 5.20 eV in the ab plane and 5.29 along c, with a root mean square of 5.23. On their own k-mesh, these sums have 0.29 states per eV and atom at the Fermi level.", "The resistivity times λ is 15.1 × 10⁻¹⁶ Ω m² in the ab plane and 15.3 along c, with a harmonic mean of 15.2."]}, "run_times": {"this_property": ["r²SCAN single point with band energies, 2 runs (7 atoms, 7×7×7 k-mesh): 11 s (bands at 75 k-points) and 11 s (bands at 163 k-points) on 4 vCPUs (AMD EPYC).", "r²SCAN single point with band energies (7 atoms, 7×7×7 k-mesh, bands at 320 k-points): 11 s on 16 vCPUs (AMD EPYC).", "BoltzTraP2, band interpolation and Boltzmann transport, 2 runs (7 atoms, 4 bands): 10 s (163 irreducible k-points) and 16 s (75 irreducible k-points) on 4 vCPUs (AMD EPYC).", "Together these used 6.1 vCPU-minutes."]}}